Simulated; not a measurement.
{"formula": "MnF2", "space_group": "P4_2/mnm", "property": "band gap and magnetic moments under pressure", "method": {"name": "r²SCAN+U (U = 1.7 eV on Mn), from cells of slightly less and more volume with the shape and atoms relaxed, at 0 K", "program": "dft", "known_error": "In our tests of r²SCAN on nine mostly stiff crystals without moments, the gap's dE/d ln V was on average 1.0 eV from the measured one and its dE/dP 7 meV per GPa, though a soft crystal's error per GPa can be many times that, and those tests say nothing of a magnet's slopes."}, "notes": ["The remaining notes are on the crystal's structure and ground state.", "In our tests on five chlorides and bromides, the gap in r²SCAN with a U was up to 1.5 eV too narrow. We have tested no fluoride, whose gap may be several eV too narrow.", "r²SCAN+U can choose the wrong magnetic order, or give one to a crystal that really has none."], "caution": "Some of these results are doubtful; see the notes after them.", "values": {"gap_slope_with_pressure_meV_per_GPa": -1.4, "gap_slope_with_log_volume_eV": 0.13, "least_direct_gap_slope_with_log_volume_eV": -0.03, "log_moment_slope_with_log_volume": 0.06, "hydrostatic_bulk_modulus_GPa": 92.6}, "measured": ["The measured bulk modulus is 88.3 GPa, at room temperature, from the elastic constants, on a single crystal (assessed by Jones, thesis, 1976).", "Crystals usually soften as they warm, so a modulus that is measured at room temperature tends to lie below the true one at 0 K.", "Measured: bulk modulus 86 GPa.", "Measured: bulk modulus 89 GPa (rutile, ultrasonic)."], "structure": {"cell": {"a": 4.887, "c": 3.319}, "sites": [["Mn", "2a", 0, 0, 0], ["F", "4f", 0.3051, 0.3051, 0]], "relaxed_in": "r²SCAN+U (U = 1.7 eV on Mn)", "starting_structure": "a measured one from the Crystallography Open Database"}, "ground_state": {"method": "r²SCAN+U", "program": "dft", "energy_above_hull_meV_per_atom": 0, "band_gap_eV": 3.65, "magnetic_order": "antiferromagnetic"}, "notes_on_the_results": {"notes": ["With 2% less and more volume (steps of 0.02 in ln V), and the shape and atoms relaxed, in the same magnetic order, the pressure changes by +1.94 and −1.77 GPa, which is a bulk modulus of 92.6 GPa. Each 1% of volume changes a by 0.41% and c by 0.18%.", "The r²SCAN+U gap changes by −4 meV when squeezed and by +1 meV when stretched, so dE/d ln V is 0.13 eV and dE/dP is −1.4 meV per GPa. The two sides differ, so that slope is rough.", "The least direct gap changes by 0 meV when squeezed and by −2 meV when stretched, so its dE/d ln V is −0.03 eV and its dE/dP is 0.4 meV per GPa. The two sides differ, so that slope is rough.", "The integral of the spin density's size, which is 1.63 μB per atom, changes by −0.13% when squeezed and by +0.13% when stretched, so d ln m/d ln V is 0.06.", "A slope of under 1 eV in the volume is within the method's error, so even its sign is unsure."]}, "run_times": {"this_property": ["r²SCAN+U relaxation in a fixed cell, 5 runs (6 atoms, 448 k-points, spin-polarised): from 7 s to 10 s (both of those: 3 steps) on 16 vCPUs, summing to 40 s.", "r²SCAN+U single point with band energies, 3 runs (6 atoms, 448 k-points, spin-polarised): from 11 s (bands at 61 k-points) to 12 s (bands at 59 k-points) on 4 vCPUs (AMD EPYC), summing to 34 s.", "Together these used 13 vCPU-minutes."]}}